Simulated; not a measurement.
{"formula": "YAu3", "space_group": "Pm-3n", "property": "orbital make-up of the electronic states", "method": {"name": "r²SCAN, with Löwdin's projections of the states", "program": "our DFT code", "known_error": "In our tests on 61 crystals, our DFT code and VASP agreed within 0.05 eV on a centre and 1 point on a share nine times in ten, but another choice of orbitals often changes a share by 10 to 60% of itself, and typically moves a centre by 0.1 eV, or by 0.3 for an early metal's d and 0.7 for a metal's p."}, "notes": ["Our DFT code projects the states on free atoms' orbitals, made orthogonal by Löwdin's method, and our own script averages over energy, so counts and shares are approximate.", "A shell's centre is the mean energy of the middle 80% of its filled states, over all its element's atoms, and its marks are the means around their 10% and 90% points. Its count includes its share of the bonds, so a formally empty shell has one too.", "Energies are from the Fermi level, and states are counted down to −12 eV, or −17 for Y 4d. A shell may have gaps between its marks, so its centre is a mean and needn't be a level. Weight in a distant band can pull a mark far out, and the centre too.", "Densities of states are of both spins, and are converged to about 5%, except beside narrow peaks and in dips. Those at the Fermi level are averaged over about 0.1 eV, so beside a steep edge they take in its tail.", "The d shell of Y is wide enough to take in part of the neighbours' states, so its weight in the filled states and at the Fermi level can be too high.", "These states are calculated without spin–orbit coupling, which would split Au 5d."], "caution": "Some of these results are doubtful; see the notes after them.", "structure": {"cell": {"a": 5.427}, "sites": [["Y", "2a", 0, 0, 0], ["Au", "6c", 0.25, 0, 0.5]], "relaxed_in": "r²SCAN", "starting_structure": "a calculated one from the Alexandria database"}, "values": {"filled_shells": {"Y 4d": {"electrons_per_atom": 2.3, "centre_eV": -3.33, "lower_mark_eV": -6.4, "upper_mark_eV": -0.6}, "Au 5d": {"electrons_per_atom": 9.6, "centre_eV": -4.9, "lower_mark_eV": -6.3, "upper_mark_eV": -3.5}}, "states_at_the_fermi_level_per_eV_per_atom": 0.12, "mean_states_per_eV_per_atom_in_ranges_from_the_fermi_level": {"−1.5 to 0 eV": 0.29, "−0.3 to 0 eV": 0.13, "0 to 0.3 eV": 0.13, "0 to 1.5 eV": 0.36}, "shares_at_the_fermi_level_percent": {"Y 4d": 19, "Au 5d": 15, "the rest": 66}, "states_at_the_fermi_level_per_eV_per_atom_of_its_element": {"Y 4d": 0.09, "Au 5d": 0.023}}, "ground_state": {"method": "r²SCAN", "program": "our DFT code", "energy_above_hull_meV_per_atom": 23, "magnetic_order": "none"}, "notes_on_the_results": {"notes": ["Within 1.5 eV of the Fermi level the density of states, per eV and atom and averaged over about 0.1 eV, is highest (0.63) at +1.40 eV. Within 1.5 eV of the Fermi level it is lowest (0.089) at +0.05 eV.", "The rest of the states lies in shells that aren't named, such as most elements' outer s, or in no orbital, as between the atoms. At the Fermi level it is so large that the named shells are a poor description. Most metals' empty p shells aren't projected on, so their neighbours' counts and shares take in part of that weight.", "The remaining notes are on the crystal's structure and ground state.", "The crystal lies 23 meV per atom above another structure of this formula, one from the Materials Project in space group Pmmn."]}, "run_times": {"this_property": ["Our DFT code, r²SCAN single point with density of states (8 atoms, 7×7×7 k-mesh, 12×12×12 k-mesh for the density of states): 19 s on 4 vCPUs (AMD EPYC)."]}}